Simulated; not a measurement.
{"formula": "NiAuBi2", "space_group": "P-3m1", "property": "plasma frequency and Fermi velocity", "method": {"name": "r²SCAN", "program": "The DFT code and BoltzTraP2 26.3.1", "known_error": "In our tests on 28 metals, its plasma frequencies missed the measured ones by 13% in the median and were mostly too high, most of all in the magnets Fe and FeSn, at 1.7 and 2.6 times the measured."}, "notes": ["BoltzTraP2 interpolated the bands from 1661 irreducible k-points. The sums over the Fermi surface are at 300 K, without spin–orbit coupling. The plasma frequency is Drude's, unscreened. All electrons are taken to have one mean free path λ, which isn't calculated. Correlations that make electrons heavier are left out."], "values": {"plasma_frequency_eV": 5.64, "rms_fermi_velocity_1e5_m_per_s": 7.92, "resistivity_times_mean_free_path_1e-16_ohm_m2": 12.8, "lowest_plasma_frequency_eV": 4.42, "highest_plasma_frequency_eV": 6.15, "resistivity_times_mean_free_path_along_best_axis_1e-16_ohm_m2": 11.0, "resistivity_times_mean_free_path_along_worst_axis_1e-16_ohm_m2": 19.4}, "structure": {"cell": {"a": 4.36, "c": 5.457}, "sites": [["Ni", "1a", 0, 0, 0], ["Au", "1b", 0, 0, 0.5], ["Bi", "2d", "1/3", "2/3", 0.2098]], "relaxed_in": "r²SCAN", "starting_structure": "a calculated one, made by putting other elements into a structure from the Materials Project or the Crystallography Open Database and relaxing it with the learned potential PET-OMat"}, "ground_state": {"method": "r²SCAN", "program": "dft", "energy_above_hull_meV_per_atom": 0, "magnetic_order": "none"}, "notes_on_the_results": {"notes": ["The plasma frequency is 6.15 eV in the ab plane and 4.42 along c, with a root mean square of 5.64. On their own k-mesh, these sums have 0.44 states per eV and atom at the Fermi level.", "The resistivity times λ is 11.0 × 10⁻¹⁶ Ω m² in the ab plane and 19.4 along c, with a harmonic mean of 12.8."]}, "run_times": {"this_property": ["r²SCAN single point with band energies, 6 runs (4 atoms, 486 k-points): from 11 s (bands at 101 k-points) to 27 s (bands at 320 k-points) on 4 vCPUs (AMD EPYC), summing to 2.0 min.", "r²SCAN single point with band energies (4 atoms, 486 k-points, bands at 1,661 k-points): 17 s on 16 vCPUs (AMD EPYC).", "BoltzTraP2, band interpolation and Boltzmann transport, 4 runs (4 atoms, 6 bands): from 14 s (101 irreducible k-points) to 24 s (1,661 irreducible k-points) on 4 vCPUs (Intel Xeon), summing to 67 s.", "Together these used 17 vCPU-minutes."]}}